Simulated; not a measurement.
{"material": "amorphous Be₀.₈Si₀.₂O₁.₂ on GaN", "family": "amorphous insulators on GaN and silicon carbide", "design": {"channel": "GaN", "host": "Be", "guest": "Si", "share": 0.2, "nitrogen": 0}, "what": "one periodic stack of amorphous Be₀.₈Si₀.₂O₁.₂ and GaN(0001), with two interfaces", "formula": "Be52Ga120H18N120O87Si13", "method": "Quenched from the melt with the learned potential PET-MAD, and partly relaxed in r²SCAN with the channel's inner planes held. The barriers use this stack's line-up, HSE06 edges for the channel, and dielectric-dependent PBE0 edges for the vibrating glass. The channel is two mirrored halves, whose backs are capped with hydrogen and face each other across a gap.", "check_against_measurements": {"summary": "Barriers for holes were compared with 18 photoemission values from three groups, mostly of simple oxides on GaN. A change of insulator within one group's values was 0.63 eV off, against 1.03 eV for predicting no change, but among the metal oxides alone it was hardly better than predicting no change. Barriers for electrons failed the same check (1.6 eV off, no better than no change), and oxynitrides, the interface's own dipole and the other properties are unchecked.", "properties": {"barrier for holes": {"bar": "missed, with an error in a change of 0.63 eV, where 0.5 was allowed and predicting no change gives 1.03", "least_change_taken_as_resolved": "0.65 eV"}}, "failed": {"barrier for electrons": "an error in a change of 1.63 eV, against a bar of 0.50 and 1.60 for predicting no change"}}, "known_limit": "Against 12 measured cases on GaN and SiC, ten of this method's conduction edges were within about 0.8 eV, as often high as low. MgO's was about 3 eV too low, and that of an oxide of Al and Ti 1.5 eV too high. So a change in the barrier for electrons between insulators was no better than predicting none.", "caveats": ["By our own rule, a cell is partly crystallised if its cations' strongest Bragg peak is over half a perfect crystal's. Glassy ones have 0.15 to 0.4 of it, and some lie between.", "The hybrid's gaps of these glasses can miss those of real films by about 2 eV either way. Silica's is 9.9 eV against a measured 8.9 (Afanas'ev and Stesmans, 2000), and MgO's barriers on GaN are 2.3 eV for holes and 0.1 for electrons, against a measured 1.2 and 2.8 (Supardan and colleagues, 2019)."], "quench_ps": 13.8, "partly_crystallised": false, "strongest_bragg_peak_of_the_cations": 0.209, "barriers_ev": {"electrons": 3.335, "holes": 1.865}, "r2scan_gap_at_one_k_point_ev": 2.379, "largest_force_left_ev_angstrom": 0.061, "structure_from_learned_potential": {"lattice_angstrom": [[9.567, 5.524, 0.0], [-9.567, 5.524, 0.0], [0.0, 0.0, 45.493]], "sites_fractional": [["Ga", 0.993, 0.5015, 0.617], ["Ga", 0.1612, 0.8299, 0.6184], ["Ga", 0.9984, 0.9979, 0.6156], ["Ga", 0.1635, 0.334, 0.6186], ["Ga", 0.334, 0.6701, 0.6167], ["Ga", 0.3276, 0.1584, 0.6151], ["Ga", 0.4978, 0.4963, 0.6138], ["Ga", 0.665, 0.8268, 0.6152], ["Ga", 0.5054, 0.9959, 0.618], ["Ga", 0.6595, 0.3247, 0.6198], ["Ga", 0.8261, 0.6633, 0.6143], ["Ga", 0.8339, 0.1654, 0.6151], ["N", 0.1639, 0.6664, 0.6036], ["N", 0.3345, 0.9904, 0.6036], ["N", 0.1632, 0.1676, 0.6024], ["N", 0.3285, 0.4989, 0.6037], ["N", 0.502, 0.8324, 0.6015], ["N", 0.4952, 0.3244, 0.6028], ["N", 0.6634, 0.6643, 0.5999], ["N", 0.8322, 0.9957, 0.6025], ["N", 0.6657, 0.1637, 0.603], ["N", 0.8221, 0.4924, 0.6026], ["N", 0.9993, 0.8327, 0.6022], ["N", 0.9995, 0.3372, 0.603], ["Ga", 0.1663, 0.667, 0.5602], ["Ga", 0.3338, 0.9976, 0.5602], ["Ga", 0.1663, 0.1674, 0.5596], ["Ga", 0.3321, 0.4998, 0.56], ["Ga", 0.5003, 0.8338, 0.5593], ["Ga", 0.5004, 0.3318, 0.5598], ["Ga", 0.6667, 0.667, 0.5583], ["Ga", 0.8331, 0.9991, 0.5593], ["Ga", 0.666, 0.1665, 0.5601], ["Ga", 0.8311, 0.498, 0.5599], ["Ga", 0.0005, 0.8336, 0.5594], ["Ga", 0.0006, 0.3345, 0.56], ["N", 0.0, 0.5, 0.5456], ["N", 0.1667, 0.8333, 0.5456], ["N", 0.0, 0.0, 0.5456], ["N", 0.1667, 0.3333, 0.5456], ["N", 0.3333, 0.6667, 0.5456], ["N", 0.3333, 0.1667, 0.5456], ["N", 0.5, 0.5, 0.5456], ["N", 0.6667, 0.8333, 0.5456], ["N", 0.5, 0.0, 0.5456], ["N", 0.6667, 0.3333, 0.5456], ["N", 0.8333, 0.6667, 0.5456], ["N", 0.8333, 0.1667, 0.5456], ["Ga", 0.0, 0.5, 0.5026], ["Ga", 0.1667, 0.8333, 0.5026], ["Ga", 0.0, 0.0, 0.5026], ["Ga", 0.1667, 0.3333, 0.5026], ["Ga", 0.3333, 0.6667, 0.5026], ["Ga", 0.3333, 0.1667, 0.5026], ["Ga", 0.5, 0.5, 0.5026], ["Ga", 0.6667, 0.8333, 0.5026], ["Ga", 0.5, 0.0, 0.5026], ["Ga", 0.6667, 0.3333, 0.5026], ["Ga", 0.8333, 0.6667, 0.5026], ["Ga", 0.8333, 0.1667, 0.5026], ["N", 0.1667, 0.6667, 0.4885], ["N", 0.3333, 1.0, 0.4885], ["N", 0.1667, 0.1667, 0.4885], ["N", 0.3333, 0.5, 0.4885], ["N", 0.5, 0.8333, 0.4885], ["N", 0.5, 0.3333, 0.4885], ["N", 0.6667, 0.6667, 0.4885], ["N", 0.8333, 1.0, 0.4885], ["N", 0.6667, 0.1667, 0.4885], ["N", 0.8333, 0.5, 0.4885], ["N", 0.0, 0.8333, 0.4885], ["N", 1.0, 0.3333, 0.4885], ["Ga", 0.1667, 0.6667, 0.4455], ["Ga", 0.3333, 1.0, 0.4455], ["Ga", 0.1667, 0.1667, 0.4455], ["Ga", 0.3333, 0.5, 0.4455], ["Ga", 0.5, 0.8333, 0.4455], ["Ga", 0.5, 0.3333, 0.4455], ["Ga", 0.6667, 0.6667, 0.4455], ["Ga", 0.8333, 1.0, 0.4455], ["Ga", 0.6667, 0.1667, 0.4455], ["Ga", 0.8333, 0.5, 0.4455], ["Ga", 0.0, 0.8333, 0.4455], ["Ga", 1.0, 0.3333, 0.4455], ["N", 0.0, 0.5, 0.4314], ["N", 0.1667, 0.8333, 0.4314], ["N", 0.0, 0.0, 0.4314], ["N", 0.1667, 0.3333, 0.4314], ["N", 0.3333, 0.6667, 0.4314], ["N", 0.3333, 0.1667, 0.4314], ["N", 0.5, 0.5, 0.4314], ["N", 0.6667, 0.8333, 0.4314], ["N", 0.5, 0.0, 0.4314], ["N", 0.6667, 0.3333, 0.4314], ["N", 0.8333, 0.6667, 0.4314], ["N", 0.8333, 0.1667, 0.4314], ["Ga", 0.0, 0.5, 0.3884], ["Ga", 0.1667, 0.8333, 0.3884], ["Ga", 0.0, 0.0, 0.3884], ["Ga", 0.1667, 0.3333, 0.3884], ["Ga", 0.3333, 0.6667, 0.3884], ["Ga", 0.3333, 0.1667, 0.3884], ["Ga", 0.5, 0.5, 0.3884], ["Ga", 0.6667, 0.8333, 0.3884], ["Ga", 0.5, 0.0, 0.3884], ["Ga", 0.6667, 0.3333, 0.3884], ["Ga", 0.8333, 0.6667, 0.3884], ["Ga", 0.8333, 0.1667, 0.3884], ["N", 0.1667, 0.6667, 0.3743], ["N", 0.3333, 1.0, 0.3743], ["N", 0.1667, 0.1667, 0.3743], ["N", 0.3333, 0.5, 0.3743], ["N", 0.5, 0.8333, 0.3743], ["N", 0.5, 0.3333, 0.3743], ["N", 0.6667, 0.6667, 0.3743], ["N", 0.8333, 1.0, 0.3743], ["N", 0.6667, 0.1667, 0.3743], ["N", 0.8333, 0.5, 0.3743], ["N", 0.0, 0.8333, 0.3743], ["N", 1.0, 0.3333, 0.3743], ["H", 0.3333, 1.0, 0.3519], ["H", 0.1667, 0.1667, 0.3519], ["H", 0.3333, 0.5, 0.3519], ["H", 0.5, 0.8333, 0.3519], ["H", 0.6667, 0.6667, 0.3519], ["H", 0.6667, 0.1667, 0.3519], ["H", 0.8333, 0.5, 0.3519], ["H", 0.0, 0.8333, 0.3519], ["H", 1.0, 0.3333, 0.3519], ["Ga", 0.0002, 0.4996, 0.9995], ["Ga", 0.1781, 0.8404, 0.9974], ["Ga", 0.0022, 0.0055, 0.0013], ["Ga", 0.1666, 0.3378, 0.9978], ["Ga", 0.3396, 0.6689, 0.9997], ["Ga", 0.3304, 0.1652, 0.9998], ["Ga", 0.5067, 0.5079, 0.0011], ["Ga", 0.6731, 0.8359, 0.9995], ["Ga", 0.5077, 0.0024, 0.0045], ["Ga", 0.669, 0.3307, 0.0013], ["Ga", 0.837, 0.6629, 0.9978], ["Ga", 0.8368, 0.1683, 0.0031], ["N", 0.1687, 0.6693, 0.0122], ["N", 0.3377, 0.0029, 0.0147], ["N", 0.1696, 0.1744, 0.0145], ["N", 0.333, 0.5001, 0.0135], ["N", 0.5055, 0.8321, 0.0152], ["N", 0.5003, 0.3343, 0.0125], ["N", 0.6778, 0.6721, 0.0145], ["N", 0.8359, 0.0018, 0.0161], ["N", 0.6709, 0.1677, 0.0166], ["N", 0.8353, 0.4994, 0.015], ["N", 0.0069, 0.8356, 0.011], ["N", 0.0042, 0.3365, 0.0147], ["Ga", 0.1667, 0.6671, 0.0561], ["Ga", 0.3328, 0.0, 0.0574], ["Ga", 0.1671, 0.1686, 0.0569], ["Ga", 0.3323, 0.4994, 0.0566], ["Ga", 0.5011, 0.8322, 0.0575], ["Ga", 0.4998, 0.3334, 0.0565], ["Ga", 0.6692, 0.6682, 0.0569], ["Ga", 0.8333, 0.9997, 0.0578], ["Ga", 0.6677, 0.1673, 0.0585], ["Ga", 0.834, 0.5004, 0.0571], ["Ga", 0.0008, 0.833, 0.0558], ["Ga", 0.0015, 0.3343, 0.0572], ["N", 0.0, 0.5, 0.0712], ["N", 0.1667, 0.8333, 0.0712], ["N", 0.0, 0.0, 0.0712], ["N", 0.1667, 0.3333, 0.0712], ["N", 0.3333, 0.6667, 0.0712], ["N", 0.3333, 0.1667, 0.0712], ["N", 0.5, 0.5, 0.0712], ["N", 0.6667, 0.8333, 0.0712], ["N", 0.5, 0.0, 0.0712], ["N", 0.6667, 0.3333, 0.0712], ["N", 0.8333, 0.6667, 0.0712], ["N", 0.8333, 0.1667, 0.0712], ["Ga", 0.0, 0.5, 0.1142], ["Ga", 0.1667, 0.8333, 0.1142], ["Ga", 0.0, 0.0, 0.1142], ["Ga", 0.1667, 0.3333, 0.1142], ["Ga", 0.3333, 0.6667, 0.1142], ["Ga", 0.3333, 0.1667, 0.1142], ["Ga", 0.5, 0.5, 0.1142], ["Ga", 0.6667, 0.8333, 0.1142], ["Ga", 0.5, 0.0, 0.1142], ["Ga", 0.6667, 0.3333, 0.1142], ["Ga", 0.8333, 0.6667, 0.1142], ["Ga", 0.8333, 0.1667, 0.1142], ["N", 0.1667, 0.6667, 0.1283], ["N", 0.3333, 1.0, 0.1283], ["N", 0.1667, 0.1667, 0.1283], ["N", 0.3333, 0.5, 0.1283], ["N", 0.5, 0.8333, 0.1283], ["N", 0.5, 0.3333, 0.1283], ["N", 0.6667, 0.6667, 0.1283], ["N", 0.8333, 1.0, 0.1283], ["N", 0.6667, 0.1667, 0.1283], ["N", 0.8333, 0.5, 0.1283], ["N", 0.0, 0.8333, 0.1283], ["N", 1.0, 0.3333, 0.1283], ["Ga", 0.1667, 0.6667, 0.1713], ["Ga", 0.3333, 1.0, 0.1713], ["Ga", 0.1667, 0.1667, 0.1713], ["Ga", 0.3333, 0.5, 0.1713], ["Ga", 0.5, 0.8333, 0.1713], ["Ga", 0.5, 0.3333, 0.1713], ["Ga", 0.6667, 0.6667, 0.1713], ["Ga", 0.8333, 1.0, 0.1713], ["Ga", 0.6667, 0.1667, 0.1713], ["Ga", 0.8333, 0.5, 0.1713], ["Ga", 0.0, 0.8333, 0.1713], ["Ga", 1.0, 0.3333, 0.1713], ["N", 0.0, 0.5, 0.1853], ["N", 0.1667, 0.8333, 0.1853], ["N", 0.0, 0.0, 0.1853], ["N", 0.1667, 0.3333, 0.1853], ["N", 0.3333, 0.6667, 0.1853], ["N", 0.3333, 0.1667, 0.1853], ["N", 0.5, 0.5, 0.1853], ["N", 0.6667, 0.8333, 0.1853], ["N", 0.5, 0.0, 0.1853], ["N", 0.6667, 0.3333, 0.1853], ["N", 0.8333, 0.6667, 0.1853], ["N", 0.8333, 0.1667, 0.1853], ["Ga", 0.0, 0.5, 0.2284], ["Ga", 0.1667, 0.8333, 0.2284], ["Ga", 0.0, 0.0, 0.2284], ["Ga", 0.1667, 0.3333, 0.2284], ["Ga", 0.3333, 0.6667, 0.2284], ["Ga", 0.3333, 0.1667, 0.2284], ["Ga", 0.5, 0.5, 0.2284], ["Ga", 0.6667, 0.8333, 0.2284], ["Ga", 0.5, 0.0, 0.2284], ["Ga", 0.6667, 0.3333, 0.2284], ["Ga", 0.8333, 0.6667, 0.2284], ["Ga", 0.8333, 0.1667, 0.2284], ["N", 0.1667, 0.6667, 0.2424], ["N", 0.3333, 1.0, 0.2424], ["N", 0.1667, 0.1667, 0.2424], ["N", 0.3333, 0.5, 0.2424], ["N", 0.5, 0.8333, 0.2424], ["N", 0.5, 0.3333, 0.2424], ["N", 0.6667, 0.6667, 0.2424], ["N", 0.8333, 1.0, 0.2424], ["N", 0.6667, 0.1667, 0.2424], ["N", 0.8333, 0.5, 0.2424], ["N", 0.0, 0.8333, 0.2424], ["N", 1.0, 0.3333, 0.2424], ["H", 0.3333, 1.0, 0.2649], ["H", 0.1667, 0.1667, 0.2649], ["H", 0.3333, 0.5, 0.2649], ["H", 0.5, 0.8333, 0.2649], ["H", 0.6667, 0.6667, 0.2649], ["H", 0.6667, 0.1667, 0.2649], ["H", 0.8333, 0.5, 0.2649], ["H", 0.0, 0.8333, 0.2649], ["H", 1.0, 0.3333, 0.2649], ["O", 0.2678, 0.956, 0.76], ["O", 0.9352, 0.9652, 0.808], ["Be", 0.4283, 0.8202, 0.885], ["O", 0.6399, 0.5848, 0.6984], ["Be", 0.9893, 0.1621, 0.6629], ["Be", 0.0112, 0.5149, 0.8472], ["Be", 0.5422, 0.2605, 0.7455], ["Be", 0.1183, 0.2438, 0.7953], ["O", 0.1009, 0.1326, 0.7674], ["O", 0.5239, 0.0065, 0.9635], ["O", 0.1916, 0.7566, 0.7225], ["Si", 0.3275, 0.5389, 0.885], ["O", 0.1582, 0.9358, 0.8187], ["O", 0.2676, 0.1231, 0.9617], ["O", 0.046, 0.6351, 0.8252], ["Be", 0.3946, 0.6219, 0.7108], ["O", 0.0148, 0.381, 0.845], ["Be", 0.5119, 0.057, 0.9129], ["O", 0.8892, 0.8814, 0.752], ["Si", 0.3901, 0.8632, 0.949], ["Si", 0.1562, 0.1004, 0.8922], ["Be", 0.5219, 0.3724, 0.7964], ["O", 0.9627, 0.2067, 0.8035], ["O", 0.0884, 0.4762, 0.6977], ["Be", 0.2142, 0.5174, 0.7642], ["O", 0.3542, 0.5006, 0.6907], ["O", 0.1384, 0.9706, 0.9132], ["O", 0.6145, 0.3224, 0.778], ["Be", 0.0351, 0.366, 0.8778], ["O", 0.1769, 0.2081, 0.9187], ["O", 0.7426, 0.176, 0.7028], ["O", 0.6463, 0.3645, 0.7174], ["O", 0.1349, 0.3488, 0.9562], ["O", 0.841, 0.1764, 0.9611], ["Be", 0.205, 0.899, 0.7288], ["O", 0.5667, 0.319, 0.8818], ["Be", 0.4263, 0.1981, 0.8898], ["Be", 0.9121, 0.283, 0.8226], ["Be", 0.9796, 0.9973, 0.7736], ["O", 0.6445, 0.2688, 0.6595], ["O", 0.6324, 0.5286, 0.9208], ["O", 0.2012, 0.0246, 0.7053], ["O", 0.7627, 0.7069, 0.7948], ["Si", 0.3052, 0.2099, 0.7136], ["Be", 0.5976, 0.6462, 0.8561], ["Be", 0.1419, 0.1295, 0.9489], ["Be", 0.8087, 0.6166, 0.9255], ["O", 0.8475, 0.1535, 0.6553], ["O", 0.0227, 0.5389, 0.8815], ["Be", 0.6698, 0.6498, 0.6656], ["O", 0.6093, 0.7379, 0.7528], ["Be", 0.98, 0.3265, 0.9509], ["Si", 0.7661, 0.3322, 0.7845], ["Be", 0.2736, 0.022, 0.9368], ["O", 0.7038, 0.992, 0.8129], ["Si", 0.5348, 0.5918, 0.9307], ["O", 0.5935, 0.7395, 0.9139], ["Be", 0.4663, 0.4605, 0.6819], ["O", 0.8941, 0.4904, 0.7773], ["O", 0.9205, 0.7728, 0.8442], ["O", 0.477, 0.3324, 0.8287], ["Be", 0.1628, 0.2643, 0.7494], ["Be", 0.7082, 0.1476, 0.6705], ["Be", 0.5729, 0.2995, 0.6858], ["O", 0.8044, 0.4612, 0.9162], ["Be", 0.8291, 0.8076, 0.8234], ["O", 0.363, 0.7261, 0.6554], ["O", 0.2964, 0.1741, 0.8714], ["O", 0.541, 0.5119, 0.6518], ["O", 0.4073, 0.1064, 0.916], ["Be", 0.8287, 0.6821, 0.869], ["O", 0.2871, 0.6028, 0.7351], ["Si", 0.0323, 0.6227, 0.7895], ["Be", 0.8796, 0.746, 0.7677], ["Be", 0.1584, 0.6807, 0.8819], ["O", 0.9983, 0.0492, 0.9624], ["O", 0.1272, 0.3046, 0.6591], ["O", 0.0202, 0.0454, 0.8723], ["O", 0.3738, 0.4992, 0.9175], ["O", 0.1899, 0.1966, 0.8209], ["Be", 0.8593, 0.0567, 0.8081], ["Si", 0.7369, 0.5357, 0.7156], ["O", 0.3887, 0.2298, 0.7429], ["O", 0.1723, 0.6279, 0.7765], ["O", 0.5411, 0.1094, 0.7417], ["O", 0.097, 0.8289, 0.6605], ["Si", 0.698, 0.1279, 0.7354], ["O", 0.5194, 0.5831, 0.9652], ["Be", 0.8242, 0.4557, 0.9518], ["Be", 0.2793, 0.7359, 0.7505], ["Be", 0.9395, 0.6666, 0.6677], ["O", 0.8204, 0.6867, 0.6541], ["Be", 0.0498, 0.8262, 0.8964], ["O", 0.7844, 0.0602, 0.8675], ["O", 0.515, 0.8912, 0.859], ["O", 0.1879, 0.3777, 0.772], ["Be", 0.6881, 0.1714, 0.9498], ["O", 0.3598, 0.7153, 0.9605], ["O", 0.637, 0.7895, 0.6564], ["Be", 0.5423, 0.8367, 0.7405], ["O", 0.1908, 0.2627, 0.7152], ["O", 0.8914, 0.7256, 0.9008], ["Be", 0.0938, 0.0355, 0.822], ["O", 0.4392, 0.5642, 0.8608], ["O", 0.7226, 0.8936, 0.9615], ["O", 0.6662, 0.1371, 0.9161], ["O", 0.9728, 0.548, 0.6546], ["O", 0.2818, 0.0939, 0.6525], ["Be", 0.7891, 0.1381, 0.9004], ["O", 0.6788, 0.5663, 0.8593], ["O", 0.5006, 0.7839, 0.7048], ["Si", 0.5163, 0.8235, 0.6697], ["O", 0.7922, 0.2403, 0.76], ["O", 0.4247, 0.2962, 0.6881], ["O", 0.2503, 0.8786, 0.9557], ["Be", 0.8596, 0.0396, 0.9513], ["Si", 0.6386, 0.6267, 0.7707], ["Be", 0.6526, 0.4139, 0.9065], ["O", 0.8277, 0.0128, 0.9161], ["O", 0.564, 0.9867, 0.6591], ["O", 0.1421, 0.804, 0.8734], ["O", 0.0172, 0.0253, 0.6599], ["Be", 0.1737, 0.6125, 0.7142], ["O", 0.7837, 0.2997, 0.8175], ["Be", 0.7525, 0.8787, 0.7472], ["O", 0.8401, 0.6114, 0.9595], ["O", 0.0256, 0.7589, 0.7767], ["O", 0.2959, 0.6698, 0.8851], ["Be", 0.0736, 0.8013, 0.8409], ["Be", 0.4199, 0.9821, 0.757], ["Be", 0.3219, 0.2404, 0.8379], ["O", 0.7549, 0.6065, 0.7485], ["O", 0.8896, 0.5808, 0.7006], ["O", 0.69, 0.3083, 0.9622], ["Be", 0.58, 0.4082, 0.8546], ["O", 0.5078, 0.4876, 0.7807], ["O", 0.4293, 0.8507, 0.7575], ["Be", 0.7, 0.8713, 0.9285], ["Be", 0.8816, 0.0186, 0.8842], ["Be", 0.9092, 0.4306, 0.9021], ["O", 0.9673, 0.457, 0.9594], ["Si", 0.1439, 0.9906, 0.6698], ["Be", 0.1893, 0.3996, 0.6885], ["O", 0.6967, 0.9795, 0.7407], ["O", 0.697, 0.8022, 0.8463], ["Si", 0.6648, 0.9356, 0.8457], ["O", 0.9222, 0.2961, 0.9034], ["Be", 0.2093, 0.3616, 0.924], ["Be", 0.97, 0.4967, 0.6858], ["O", 0.4327, 0.8914, 0.9144], ["O", 0.178, 0.3988, 0.8891], ["Be", 0.1671, 0.9045, 0.7864]]}, "structure_after_r2scan": {"lattice_angstrom": [[9.567, 5.524, 0.0], [-9.567, 5.524, 0.0], [0.0, 0.0, 45.493]], "sites_fractional": [["Ga", 0.9931, 0.5016, 0.6171], ["Ga", 0.1614, 0.83, 0.6186], ["Ga", 0.9983, 0.9979, 0.616], ["Ga", 0.1638, 0.334, 0.6185], ["Ga", 0.3338, 0.6701, 0.6168], ["Ga", 0.3274, 0.1582, 0.6152], ["Ga", 0.4981, 0.496, 0.6139], ["Ga", 0.6647, 0.8266, 0.6153], ["Ga", 0.5054, 0.9958, 0.618], ["Ga", 0.6596, 0.3244, 0.6198], ["Ga", 0.8266, 0.6636, 0.6144], ["Ga", 0.8341, 0.1654, 0.6154], ["N", 0.164, 0.6666, 0.6036], ["N", 0.3345, 0.9905, 0.6036], ["N", 0.163, 0.1672, 0.6025], ["N", 0.329, 0.4991, 0.6037], ["N", 0.5021, 0.8323, 0.6015], ["N", 0.4951, 0.324, 0.6028], ["N", 0.6635, 0.6644, 0.6], ["N", 0.8321, 0.9955, 0.6027], ["N", 0.6661, 0.1636, 0.6029], ["N", 0.8225, 0.4928, 0.6026], ["N", 0.9997, 0.8331, 0.6023], ["N", 0.9995, 0.3371, 0.6031], ["Ga", 0.1663, 0.6671, 0.5603], ["Ga", 0.3338, 0.9976, 0.5602], ["Ga", 0.1662, 0.1674, 0.5597], ["Ga", 0.332, 0.4998, 0.5601], ["Ga", 0.5005, 0.8338, 0.5594], ["Ga", 0.5004, 0.3317, 0.5599], ["Ga", 0.6667, 0.667, 0.5584], ["Ga", 0.8331, 0.9991, 0.5595], ["Ga", 0.6661, 0.1665, 0.5601], ["Ga", 0.8311, 0.498, 0.56], ["Ga", 0.0006, 0.8337, 0.5595], ["Ga", 0.0006, 0.3346, 0.5601], ["N", 0.0, 0.5, 0.5456], ["N", 0.1667, 0.8333, 0.5456], ["N", 0.0, 0.0, 0.5456], ["N", 0.1667, 0.3333, 0.5456], ["N", 0.3333, 0.6667, 0.5456], ["N", 0.3333, 0.1667, 0.5456], ["N", 0.5, 0.5, 0.5456], ["N", 0.6667, 0.8333, 0.5456], ["N", 0.5, 0.0, 0.5456], ["N", 0.6667, 0.3333, 0.5456], ["N", 0.8333, 0.6667, 0.5456], ["N", 0.8333, 0.1667, 0.5456], ["Ga", 0.0, 0.5, 0.5026], ["Ga", 0.1667, 0.8333, 0.5026], ["Ga", 0.0, 0.0, 0.5026], ["Ga", 0.1667, 0.3333, 0.5026], ["Ga", 0.3333, 0.6667, 0.5026], ["Ga", 0.3333, 0.1667, 0.5026], ["Ga", 0.5, 0.5, 0.5026], ["Ga", 0.6667, 0.8333, 0.5026], ["Ga", 0.5, 0.0, 0.5026], ["Ga", 0.6667, 0.3333, 0.5026], ["Ga", 0.8333, 0.6667, 0.5026], ["Ga", 0.8333, 0.1667, 0.5026], ["N", 0.1667, 0.6667, 0.4885], ["N", 0.3333, 1.0, 0.4885], ["N", 0.1667, 0.1667, 0.4885], ["N", 0.3333, 0.5, 0.4885], ["N", 0.5, 0.8333, 0.4885], ["N", 0.5, 0.3333, 0.4885], ["N", 0.6667, 0.6667, 0.4885], ["N", 0.8333, 1.0, 0.4885], ["N", 0.6667, 0.1667, 0.4885], ["N", 0.8333, 0.5, 0.4885], ["N", 0.0, 0.8333, 0.4885], ["N", 1.0, 0.3333, 0.4885], ["Ga", 0.1667, 0.6667, 0.4455], ["Ga", 0.3333, 1.0, 0.4455], ["Ga", 0.1667, 0.1667, 0.4455], ["Ga", 0.3333, 0.5, 0.4455], ["Ga", 0.5, 0.8333, 0.4455], ["Ga", 0.5, 0.3333, 0.4455], ["Ga", 0.6667, 0.6667, 0.4455], ["Ga", 0.8333, 1.0, 0.4455], ["Ga", 0.6667, 0.1667, 0.4455], ["Ga", 0.8333, 0.5, 0.4455], ["Ga", 0.0, 0.8333, 0.4455], ["Ga", 1.0, 0.3333, 0.4455], ["N", 0.0, 0.5, 0.4314], ["N", 0.1667, 0.8333, 0.4314], ["N", 0.0, 0.0, 0.4314], ["N", 0.1667, 0.3333, 0.4314], ["N", 0.3333, 0.6667, 0.4314], ["N", 0.3333, 0.1667, 0.4314], ["N", 0.5, 0.5, 0.4314], ["N", 0.6667, 0.8333, 0.4314], ["N", 0.5, 0.0, 0.4314], ["N", 0.6667, 0.3333, 0.4314], ["N", 0.8333, 0.6667, 0.4314], ["N", 0.8333, 0.1667, 0.4314], ["Ga", 0.0, 0.5, 0.3884], ["Ga", 0.1667, 0.8333, 0.3884], ["Ga", 0.0, 0.0, 0.3884], ["Ga", 0.1667, 0.3333, 0.3884], ["Ga", 0.3333, 0.6667, 0.3884], ["Ga", 0.3333, 0.1667, 0.3884], ["Ga", 0.5, 0.5, 0.3884], ["Ga", 0.6667, 0.8333, 0.3884], ["Ga", 0.5, 0.0, 0.3884], ["Ga", 0.6667, 0.3333, 0.3884], ["Ga", 0.8333, 0.6667, 0.3884], ["Ga", 0.8333, 0.1667, 0.3884], ["N", 0.1667, 0.6667, 0.3743], ["N", 0.3333, 1.0, 0.3743], ["N", 0.1667, 0.1667, 0.3743], ["N", 0.3333, 0.5, 0.3743], ["N", 0.5, 0.8333, 0.3743], ["N", 0.5, 0.3333, 0.3743], ["N", 0.6667, 0.6667, 0.3743], ["N", 0.8333, 1.0, 0.3743], ["N", 0.6667, 0.1667, 0.3743], ["N", 0.8333, 0.5, 0.3743], ["N", 0.0, 0.8333, 0.3743], ["N", 1.0, 0.3333, 0.3743], ["H", 0.3333, 1.0, 0.3519], ["H", 0.1667, 0.1667, 0.3519], ["H", 0.3333, 0.5, 0.3519], ["H", 0.5, 0.8333, 0.3519], ["H", 0.6667, 0.6667, 0.3519], ["H", 0.6667, 0.1667, 0.3519], ["H", 0.8333, 0.5, 0.3519], ["H", 0.0, 0.8333, 0.3519], ["H", 1.0, 0.3333, 0.3519], ["Ga", 0.9995, 0.5013, 0.9999], ["Ga", 0.1767, 0.8412, 0.9973], ["Ga", 0.0009, 0.0058, 0.0009], ["Ga", 0.1676, 0.3386, 0.9989], ["Ga", 0.3388, 0.6701, 0.9995], ["Ga", 0.3289, 0.1658, 0.9994], ["Ga", 0.5055, 0.5082, 0.0008], ["Ga", 0.6724, 0.8368, 0.9994], ["Ga", 0.5058, 0.0025, 0.004], ["Ga", 0.6678, 0.3311, 0.001], ["Ga", 0.8358, 0.6626, 0.9974], ["Ga", 0.8348, 0.1672, 0.0031], ["N", 0.1683, 0.6705, 0.0123], ["N", 0.3366, 0.0038, 0.0145], ["N", 0.1683, 0.174, 0.0147], ["N", 0.3332, 0.5021, 0.0137], ["N", 0.5048, 0.8331, 0.015], ["N", 0.4994, 0.3349, 0.0123], ["N", 0.6765, 0.6723, 0.014], ["N", 0.8352, 0.0022, 0.016], ["N", 0.6698, 0.1678, 0.0163], ["N", 0.8341, 0.4998, 0.0149], ["N", 0.0054, 0.8359, 0.0108], ["N", 0.003, 0.3366, 0.0145], ["Ga", 0.1668, 0.6675, 0.0561], ["Ga", 0.3328, 0.0003, 0.0572], ["Ga", 0.1668, 0.1683, 0.057], ["Ga", 0.3325, 0.4999, 0.0568], ["Ga", 0.5011, 0.8325, 0.0574], ["Ga", 0.4996, 0.3333, 0.0564], ["Ga", 0.6692, 0.6683, 0.0566], ["Ga", 0.8332, 0.9997, 0.0578], ["Ga", 0.6674, 0.1672, 0.0583], ["Ga", 0.8337, 0.5005, 0.0571], ["Ga", 0.0006, 0.833, 0.0556], ["Ga", 0.0012, 0.3342, 0.0572], ["N", 0.0, 0.5, 0.0712], ["N", 0.1667, 0.8333, 0.0712], ["N", 0.0, 0.0, 0.0712], ["N", 0.1667, 0.3333, 0.0712], ["N", 0.3333, 0.6667, 0.0712], ["N", 0.3333, 0.1667, 0.0712], ["N", 0.5, 0.5, 0.0712], ["N", 0.6667, 0.8333, 0.0712], ["N", 0.5, 0.0, 0.0712], ["N", 0.6667, 0.3333, 0.0712], ["N", 0.8333, 0.6667, 0.0712], ["N", 0.8333, 0.1667, 0.0712], ["Ga", 0.0, 0.5, 0.1142], ["Ga", 0.1667, 0.8333, 0.1142], ["Ga", 0.0, 0.0, 0.1142], ["Ga", 0.1667, 0.3333, 0.1142], ["Ga", 0.3333, 0.6667, 0.1142], ["Ga", 0.3333, 0.1667, 0.1142], ["Ga", 0.5, 0.5, 0.1142], ["Ga", 0.6667, 0.8333, 0.1142], ["Ga", 0.5, 0.0, 0.1142], ["Ga", 0.6667, 0.3333, 0.1142], ["Ga", 0.8333, 0.6667, 0.1142], ["Ga", 0.8333, 0.1667, 0.1142], ["N", 0.1667, 0.6667, 0.1283], ["N", 0.3333, 1.0, 0.1283], ["N", 0.1667, 0.1667, 0.1283], ["N", 0.3333, 0.5, 0.1283], ["N", 0.5, 0.8333, 0.1283], ["N", 0.5, 0.3333, 0.1283], ["N", 0.6667, 0.6667, 0.1283], ["N", 0.8333, 1.0, 0.1283], ["N", 0.6667, 0.1667, 0.1283], ["N", 0.8333, 0.5, 0.1283], ["N", 0.0, 0.8333, 0.1283], ["N", 1.0, 0.3333, 0.1283], ["Ga", 0.1667, 0.6667, 0.1713], ["Ga", 0.3333, 1.0, 0.1713], ["Ga", 0.1667, 0.1667, 0.1713], ["Ga", 0.3333, 0.5, 0.1713], ["Ga", 0.5, 0.8333, 0.1713], ["Ga", 0.5, 0.3333, 0.1713], ["Ga", 0.6667, 0.6667, 0.1713], ["Ga", 0.8333, 1.0, 0.1713], ["Ga", 0.6667, 0.1667, 0.1713], ["Ga", 0.8333, 0.5, 0.1713], ["Ga", 0.0, 0.8333, 0.1713], ["Ga", 1.0, 0.3333, 0.1713], ["N", 0.0, 0.5, 0.1853], ["N", 0.1667, 0.8333, 0.1853], ["N", 0.0, 0.0, 0.1853], ["N", 0.1667, 0.3333, 0.1853], ["N", 0.3333, 0.6667, 0.1853], ["N", 0.3333, 0.1667, 0.1853], ["N", 0.5, 0.5, 0.1853], ["N", 0.6667, 0.8333, 0.1853], ["N", 0.5, 0.0, 0.1853], ["N", 0.6667, 0.3333, 0.1853], ["N", 0.8333, 0.6667, 0.1853], ["N", 0.8333, 0.1667, 0.1853], ["Ga", 0.0, 0.5, 0.2284], ["Ga", 0.1667, 0.8333, 0.2284], ["Ga", 0.0, 0.0, 0.2284], ["Ga", 0.1667, 0.3333, 0.2284], ["Ga", 0.3333, 0.6667, 0.2284], ["Ga", 0.3333, 0.1667, 0.2284], ["Ga", 0.5, 0.5, 0.2284], ["Ga", 0.6667, 0.8333, 0.2284], ["Ga", 0.5, 0.0, 0.2284], ["Ga", 0.6667, 0.3333, 0.2284], ["Ga", 0.8333, 0.6667, 0.2284], ["Ga", 0.8333, 0.1667, 0.2284], ["N", 0.1667, 0.6667, 0.2424], ["N", 0.3333, 1.0, 0.2424], ["N", 0.1667, 0.1667, 0.2424], ["N", 0.3333, 0.5, 0.2424], ["N", 0.5, 0.8333, 0.2424], ["N", 0.5, 0.3333, 0.2424], ["N", 0.6667, 0.6667, 0.2424], ["N", 0.8333, 1.0, 0.2424], ["N", 0.6667, 0.1667, 0.2424], ["N", 0.8333, 0.5, 0.2424], ["N", 0.0, 0.8333, 0.2424], ["N", 1.0, 0.3333, 0.2424], ["H", 0.3333, 1.0, 0.2649], ["H", 0.1667, 0.1667, 0.2649], ["H", 0.3333, 0.5, 0.2649], ["H", 0.5, 0.8333, 0.2649], ["H", 0.6667, 0.6667, 0.2649], ["H", 0.6667, 0.1667, 0.2649], ["H", 0.8333, 0.5, 0.2649], ["H", 0.0, 0.8333, 0.2649], ["H", 1.0, 0.3333, 0.2649], ["O", 0.2663, 0.9573, 0.7601], ["O", 0.9263, 0.9647, 0.8075], ["Be", 0.4162, 0.821, 0.884], ["O", 0.6395, 0.5843, 0.6982], ["Be", 0.9908, 0.1646, 0.6635], ["Be", 0.0097, 0.5175, 0.8451], ["Be", 0.5388, 0.2602, 0.7455], ["Be", 0.1103, 0.2425, 0.7947], ["O", 0.0951, 0.1309, 0.7668], ["O", 0.5193, 0.005, 0.9631], ["O", 0.1949, 0.7597, 0.7221], ["Si", 0.3199, 0.5398, 0.8841], ["O", 0.1505, 0.9378, 0.8181], ["O", 0.2648, 0.1294, 0.9613], ["O", 0.0428, 0.6395, 0.8238], ["Be", 0.3988, 0.6239, 0.7114], ["O", 0.0249, 0.39, 0.8418], ["Be", 0.5065, 0.0583, 0.9132], ["O", 0.8846, 0.8818, 0.7512], ["Si", 0.3842, 0.8633, 0.9486], ["Si", 0.1501, 0.0996, 0.8917], ["Be", 0.5152, 0.3714, 0.7959], ["O", 0.9534, 0.2038, 0.8024], ["O", 0.0911, 0.4789, 0.6978], ["Be", 0.2108, 0.5177, 0.7638], ["O", 0.357, 0.5023, 0.6912], ["O", 0.1334, 0.9702, 0.9125], ["O", 0.6099, 0.323, 0.7779], ["Be", 0.0293, 0.3575, 0.8743], ["O", 0.171, 0.2088, 0.9178], ["O", 0.7396, 0.175, 0.7029], ["O", 0.6452, 0.3642, 0.7174], ["O", 0.1345, 0.3431, 0.9566], ["O", 0.8405, 0.1772, 0.9608], ["Be", 0.2058, 0.9005, 0.7289], ["O", 0.5631, 0.3159, 0.881], ["Be", 0.421, 0.1974, 0.889], ["Be", 0.9133, 0.2893, 0.821], ["Be", 0.972, 0.9968, 0.7731], ["O", 0.6448, 0.2691, 0.6595], ["O", 0.6266, 0.5237, 0.9203], ["O", 0.2009, 0.026, 0.7053], ["O", 0.7586, 0.7066, 0.794], ["Si", 0.3038, 0.211, 0.7135], ["Be", 0.588, 0.6413, 0.8545], ["Be", 0.1405, 0.1441, 0.9496], ["Be", 0.8045, 0.6142, 0.9249], ["O", 0.8487, 0.1556, 0.6555], ["O", 0.0109, 0.5405, 0.879], ["Be", 0.6697, 0.6494, 0.6654], ["O", 0.6045, 0.7366, 0.7521], ["Be", 0.9826, 0.3268, 0.9546], ["Si", 0.7626, 0.3357, 0.7842], ["Be", 0.2674, 0.0251, 0.9366], ["O", 0.6932, 0.9902, 0.812], ["Si", 0.5293, 0.5879, 0.9299], ["O", 0.5891, 0.737, 0.9139], ["Be", 0.4682, 0.4619, 0.6821], ["O", 0.8891, 0.4933, 0.7763], ["O", 0.9129, 0.7722, 0.8437], ["O", 0.4693, 0.3302, 0.8281], ["Be", 0.1575, 0.2628, 0.7489], ["Be", 0.7078, 0.1484, 0.6705], ["Be", 0.5725, 0.2988, 0.6858], ["O", 0.801, 0.4576, 0.9157], ["Be", 0.8221, 0.8065, 0.8226], ["O", 0.3623, 0.725, 0.6554], ["O", 0.2908, 0.1747, 0.8709], ["O", 0.5412, 0.5111, 0.6518], ["O", 0.4026, 0.1086, 0.9158], ["Be", 0.8211, 0.6794, 0.8683], ["O", 0.2897, 0.6054, 0.7352], ["Si", 0.0284, 0.625, 0.7882], ["Be", 0.8756, 0.7473, 0.767], ["Be", 0.1475, 0.6793, 0.8807], ["O", 0.9958, 0.0506, 0.9623], ["O", 0.1289, 0.3067, 0.659], ["O", 0.0143, 0.0451, 0.8717], ["O", 0.368, 0.4995, 0.9164], ["O", 0.1812, 0.1977, 0.8207], ["Be", 0.8487, 0.055, 0.8074], ["Si", 0.7361, 0.535, 0.7155], ["O", 0.3862, 0.2317, 0.743], ["O", 0.1673, 0.6277, 0.7754], ["O", 0.5373, 0.1093, 0.7416], ["O", 0.0963, 0.8294, 0.6607], ["Si", 0.6947, 0.1284, 0.7355], ["O", 0.5101, 0.5744, 0.9644], ["Be", 0.8242, 0.4553, 0.9512], ["Be", 0.2788, 0.7372, 0.7506], ["Be", 0.9393, 0.6672, 0.6678], ["O", 0.8202, 0.6866, 0.6542], ["Be", 0.0435, 0.8264, 0.8956], ["O", 0.7734, 0.051, 0.8667], ["O", 0.5044, 0.887, 0.858], ["O", 0.1803, 0.3763, 0.7713], ["Be", 0.69, 0.1743, 0.9491], ["O", 0.3541, 0.7155, 0.9602], ["O", 0.6356, 0.7883, 0.6565], ["Be", 0.5394, 0.8385, 0.7409], ["O", 0.1884, 0.2628, 0.7148], ["O", 0.8852, 0.7235, 0.9002], ["Be", 0.0855, 0.0365, 0.8217], ["O", 0.4295, 0.5627, 0.8597], ["O", 0.72, 0.8927, 0.9613], ["O", 0.6614, 0.1359, 0.9158], ["O", 0.974, 0.5493, 0.6548], ["O", 0.2815, 0.0938, 0.6525], ["Be", 0.7792, 0.1358, 0.8979], ["O", 0.6708, 0.5633, 0.8584], ["O", 0.4997, 0.7868, 0.7048], ["Si", 0.5155, 0.8236, 0.6697], ["O", 0.7879, 0.2427, 0.7599], ["O", 0.424, 0.2962, 0.6881], ["O", 0.2465, 0.8817, 0.9557], ["Be", 0.8566, 0.038, 0.9507], ["Si", 0.6344, 0.626, 0.7702], ["Be", 0.6484, 0.4096, 0.906], ["O", 0.8229, 0.0099, 0.9157], ["O", 0.564, 0.9866, 0.6588], ["O", 0.1364, 0.8057, 0.8725], ["O", 0.0178, 0.0269, 0.66], ["Be", 0.1788, 0.6168, 0.7138], ["O", 0.7847, 0.3074, 0.8174], ["Be", 0.7477, 0.8776, 0.7463], ["O", 0.8368, 0.6093, 0.959], ["O", 0.0225, 0.7616, 0.7755], ["O", 0.2861, 0.6693, 0.8846], ["Be", 0.0666, 0.8024, 0.8401], ["Be", 0.4179, 0.9831, 0.7576], ["Be", 0.3139, 0.2404, 0.8375], ["O", 0.7513, 0.6063, 0.7481], ["O", 0.8892, 0.5814, 0.7007], ["O", 0.6903, 0.3088, 0.9619], ["Be", 0.574, 0.4045, 0.8538], ["O", 0.5031, 0.4878, 0.7803], ["O", 0.4275, 0.8518, 0.7583], ["Be", 0.6961, 0.8687, 0.9283], ["Be", 0.874, 0.0144, 0.8836], ["Be", 0.8997, 0.4256, 0.8987], ["O", 0.9679, 0.4569, 0.9598], ["Si", 0.1439, 0.9912, 0.6699], ["Be", 0.1917, 0.4015, 0.6886], ["O", 0.6936, 0.9806, 0.7411], ["O", 0.6861, 0.797, 0.8448], ["Si", 0.6535, 0.9297, 0.8446], ["O", 0.9081, 0.2905, 0.8972], ["Be", 0.2055, 0.3624, 0.9228], ["Be", 0.9726, 0.4994, 0.686], ["O", 0.426, 0.8919, 0.9139], ["O", 0.1698, 0.4, 0.8888], ["Be", 0.1629, 0.9072, 0.7859]]}, "definitions": "The barrier for holes is the channel's valence edge less the insulator's, and that for electrons is the insulator's conduction edge less the channel's. By our own rule, the glass's valence edge passes over one filled level for every 20 anions, which in oxides usually puts it 0.2 to 0.7 eV under the highest, and with nitrogen can put it further. Its conduction edge passes over up to as many empty levels that are spread over fewer than ten atoms.", "run_times": ["r²SCAN and HSE06 on the channel's crystal (4 atoms): 11 s on 16 vCPUs (Intel Xeon).", "melt, quench and vibrations of the glass with PET-MAD, 6 runs (143 atoms): 2,353 to 3,556 s each on 4 vCPUs (AMD EPYC).", "r²SCAN relaxation of the glass in the DFT code, 6 runs (143 atoms): 131 to 321 s each on 16 vCPUs (AMD EPYC, Intel Xeon).", "levels of the glass in the DFT code, once with HSE06 and twice with dielectric-dependent PBE0, 6 runs (143 atoms): 154 to 404 s each on 16 vCPUs (AMD EPYC, Intel Xeon).", "melt and quench of the insulator on the channel with PET-MAD, 10 runs (320 atoms): 1,354 to 3,474 s each on 16 vCPUs (AMD EPYC).", "r²SCAN relaxation of the stack in the DFT code, 10 runs (410 atoms): 277 to 821 s each on 16 vCPUs (AMD EPYC, Intel Xeon)."]}